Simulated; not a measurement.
{"formula": "Sc3RhGaAl2Ge2", "space_group": "Amm2", "property": "electron–phonon coupling and superconductivity", "method": {"name": "Harmonic phonons and their coupling to the electrons by linear response in r²SCAN, without spin–orbit coupling, and then the isotropic Eliashberg equations, with an assumed μ* of 0.13, the conventional value (arXiv:cond-mat/9604124), which we take at the phonons' root mean square energy", "program": "dft", "known_error": "In our tests on 39 superconductors it gave 0.3 to 5.5 times the measured transition temperature, and typically 1.3 times, on 20 its λ was typically 1.5 times the value inferred from experiment, and a few metals that hardly superconduct, or don't, got transitions of up to 12 K."}, "notes": ["The mesh of phonons stands for a supercell 11 Å wide. The electrons' smearing of 0.4 eV, with which the phonons were calculated, can hide a weak charge-density wave. For the sums over the Fermi surface, the phonons and their coupling were interpolated onto a much denser mesh.", "A transition temperature of zero means that none was found down to 0.1 K."], "caution": "Some of these results are doubtful; see the notes after them.", "values": {"electron_phonon_coupling_lambda": 0.29, "lambda_by_the_element_that_moves": {"Sc": 0.1, "Rh": 0.04, "Ga": 0.04, "Al": 0.05, "Ge": 0.07}, "three_lowest_branches_share_of_lambda_percent": 16, "most_strongly_coupled_share_of_the_zone_that_gives_half_of_lambda_percent": 38, "superconducting_temperature_K": 0.0, "superconducting_temperature_at_other_mu_star_K": {"0.10": 0, "0.16": 0}, "superconducting_temperature_anisotropic_K": 0.0, "sommerfeld_coefficient_with_phonon_enhancement_mJ_per_K2_per_mol_of_formula_units": 7.9, "states_of_both_spins_at_fermi_level_per_eV_per_atom": 0.29, "plasma_energy_eV": 2.7, "root_mean_square_fermi_speed_1e6_m_per_s": 0.41, "coupling_weighted_logarithmic_mean_phonon_energy_meV": 22, "coupling_weighted_root_mean_square_phonon_energy_meV": 24, "lambda_times_mean_square_phonon_energy_meV2": 170, "phonon_energy_below_which_half_of_lambda_lies_meV": 23, "highest_phonon_energy_meV": 46}, "structure": {"cell": {"a": 4.059, "b": 11.485, "c": 6.669}, "sites": [["Sc", "2a", 0, 0, 0], ["Sc", "4d", 0, 0.2066, 0.3763], ["Rh", "2a", 0, 0, 0.5891], ["Ga", "2b", 0.5, 0, 0.3445], ["Al", "4e", 0.5, 0.1175, 0.7033], ["Ge", "4e", 0.5, 0.168, 0.0831]], "relaxed_in": "r²SCAN", "starting_structure": "a calculated one from the Open Quantum Materials Database"}, "ground_state": {"method": "r²SCAN", "program": "dft", "energy_above_hull_meV_per_atom": 0, "magnetic_order": "none"}, "notes_on_the_results": {"notes": ["With an eighth of the points on the mesh for the Fermi surface, λ comes out 2% lower. The full mesh's density of states is within 3% of the converged one. The phonons' own mesh wasn't refined. The phonons were calculated directly at none of the wavevectors that would double the primitive cell, so an instability there could be missed."]}, "run_times": {"this_property": ["r²SCAN single point, 2 runs (9 atoms): 10 s (60 k-points) and 37 s (576 k-points) on 4 vCPUs (Intel Xeon).", "r²SCAN relaxation (9 atoms, 240 k-points, 4 steps): 10 s on 16 vCPUs (Intel Xeon).", "r²SCAN DFPT electron–phonon coupling with its ground state, Boltzmann resistivity and Eliashberg equations (9 atoms, 243 k-points, 9-point q-mesh, 4,608-point fine k- and q-mesh): 38 min on 60 vCPUs (Intel Xeon).", "Together these used 39 vCPU-hours."]}}